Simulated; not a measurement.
{"film": "amorphous In–Ga oxide (In:Ga = 3:1)", "defect": "an oxygen vacancy", "method": "Plane-wave PAW DFT in VASP 6.6.1, with the potentials In_d, Ga_d_GW, Zn, O and H, at 450 eV, in a periodic amorphous cell of about 72 metal atoms, made self-consistent at the one k-point (¼, ¼, ¼). Each run begins with a rough one in PBEsol, which in a charged cell gives a BRMIX warning, as it starts from neutral atoms. Every run is a single point at a structure that r²SCAN relaxed in our DFT code, in a cell that a learned potential had quenched. A defect's structure is a minimum from a search about one site. It needn't be the lowest there, nor its charge the stable one. The cell has one defect for about 100 O, and a uniform background cancels any charge. Its O are matched to the perfect film's by the least movement, which also names any vacant site, and a distance from the defect is from the nearest of that site and its H. r²SCAN and LAK are meta-GGAs, and HSE06 is a screened hybrid. A quadrupole coupling, as NMR sees it, is C_Q = eQV_zz/h, where V_zz is the largest principal value in size of the electric field gradient at the nucleus, with the atoms at rest and no spin. η is that tensor's asymmetry, from 0 to 1, and near 1 the sign of C_Q means little. Q is 2.85783 for ²H, −25.58 for ¹⁷O, 772 for ¹¹⁵In, 107 for ⁷¹Ga and 122 for ⁶⁷Zn, in mb (Pyykkö, Mol. Phys. 116, 1328, 2018), the last good to 8%. The cores are frozen, so their polarisation is left out. The atoms described are any H, any hydroxyl's O, the nearest metal to any H on metal and, where electrons are trapped, the nearby metal or pair of metals whose spheres gain most s electrons in r²SCAN. Beside an H, those must also match the metals that hold the electrons in our DFT code. If that leaves no O or no metal, the most changed one is added, which is that within 4 Å whose 1s level the defect moves most, up or down. In, Ga and Zn count as bonded to O within 2.65, 2.35 and 2.5 Å, and to H within 2.45, 2.2 and 2.25, and H to O within 1.3.", "film's_making": "The film is modelled by 8 cubic, periodic and stoichiometric cells of 180 atoms, with no surface and no hydrogen of their own. A learned potential cooled each from a melt, at 10 K/ps from 1,900 to 700 K, at no pressure. r²SCAN relaxed the cells to zero pressure, though a cube keeps a shear stress of about 1 GPa, and aged them: it put a vacancy (neutral, and +2) or a proton at each O, or a hydride beside each metal atom, relaxed, undid that and relaxed again, and kept any form that was over 0.04 eV lower with no O–O or metal–metal bond. A wider search can still find lower ones. A sputtered or ALD film isn't made so, and its structure may differ.", "known_errors": "Against PySCF's r²SCAN with all electrons in 11 small molecules, the gradients at In, Ga and Zn were on average 10 to 12% too small with the usual potentials, and 2 to 4% with semicore ones, which free the next s and p shells. With either they were about 4% too small at O, and 3% too large at H. In four cells of amorphous InGaZnO₄, semicore potentials raised In's by 10%, Ga's by 9% and Zn's by 4%. No value here is corrected for that. In five defects' cells with the usual potentials, a cutoff of 600 eV or four k-points moved an element's in r²SCAN by under 1% on average. No larger cell was tried, and no second code has repeated a film.", "lab_check": "Against seven measured couplings of Zn, Ga and O in crystalline oxides and hydroxides, r²SCAN's median miss was 20%, which misses our bar of 15%, LAK's 20% and HSE06's 18%. r²SCAN's were 20 to 26% too small at three Ga, 43% at the one Zn, and up to 17% too large at three O. With semicore potentials, which we tried afterwards, its median miss was 18%. We found none at In or H, or in a film.", "series": "Quadrupole couplings: oxygen vacancies in amorphous In–Ga oxide (In:Ga = 3:1)", "cell": {"name": "cell 3, site 103", "atoms_with_no_defect": "In54 Ga18 O108", "side_Å": 13.35, "film's_density_g/cm³": 6.51}, "charge": "+2", "metals_about_the_vacant_site_in_the_perfect_film": "In4", "atoms_within_4_Å_of_the_defect_or_described_below,_by_their_numbers_in_this_cell,_xyz_in_Å": "the vacant site: 0.00 0.00 0.00; O 87: -1.83 0.43 -0.45; O 81: 0.35 1.67 0.94; In 10: 1.94 0.35 -0.12; In 27: -1.36 0.59 1.64; In 51: -0.61 0.60 -2.16; O 113: 1.60 -1.89 -0.15; O 104: 0.04 -0.67 2.39; O 152: 1.50 0.36 -2.31; In 14: 0.47 -2.52 1.51; O 127: -0.39 -1.57 -2.60; Ga 57: -3.10 -0.87 -0.14; O 159: -0.33 2.66 -1.88; In 39: -0.67 3.35 0.04; O 124: -2.83 -1.04 1.64; O 166: -0.69 -3.47 0.06; O 111: 2.99 1.24 1.61; In 45: 0.59 -3.20 -1.68; O 177: 2.96 2.23 -0.85; O 174: 2.53 -1.83 2.46; O 106: 3.93 -0.42 -0.53", "about_this_form": ["A wider search in r²SCAN has since found a lower form at this site and charge."], "nuclei": [{"nucleus": "¹⁷O of atom 81", "is": "the most changed O within 4 Å", "neighbours_(and_how_many_O_each_metal_has)": "In at 2.15 Å (5 O), In at 2.16 Å (5 O), In at 2.30 Å (6 O), In at 2.33 Å (6 O)", "from_the_defect_Å": 1.95, "in_the_perfect_film": "In at 2.04 Å (6 O), In at 2.07 Å (6 O), In at 2.12 Å (6 O)", "moved_from_there_Å": 1.35, "in_the_perfect_film_in_r²SCAN": {"C_Q_MHz": 4.2, "η": 0.46}, "C_Q_MHz": {"r²SCAN": -2.82, "LAK": -2.79, "HSE06": -2.88}, "η": {"r²SCAN": 0.63, "LAK": 0.61, "HSE06": 0.65}}, {"nucleus": "¹¹⁵In of atom 10", "is": "the most changed metal within 4 Å", "neighbours": "O at 2.17, 2.20, 2.24, 2.26, 2.27 and 2.33 Å; nearest metal Ga at 2.94 Å", "from_the_defect_Å": 1.98, "in_the_perfect_film": "O at 2.03, 2.06, 2.21, 2.31, 2.33 and 2.36 Å; nearest metal Ga at 2.93 Å", "moved_from_there_Å": 0.36, "in_the_perfect_film_in_r²SCAN": {"C_Q_MHz": -367, "η": 0.05}, "C_Q_MHz": {"r²SCAN": -92, "LAK": -91, "HSE06": -97}, "η": {"r²SCAN": 0.99, "LAK": 0.98, "HSE06": 0.96}}], "other_atoms_within_4_Å": {"columns": "the atom (and its neighbours), its distance from the defect in Å, C_Q in MHz in the perfect film in r²SCAN, the same here in r²SCAN, LAK and HSE06, and η here in r²SCAN", "rows": ["O 87 (In2Ga, was In3Ga) 1.94 1.87 3.63 3.22 3.94 0.48", "In 27 (5 O, was 6 O) 2.22 202 -138 -137 -146 0.71", "In 51 (5 O) 2.32 -259 162 162 171 0.49", "O 113 (In4) 2.48 2.96 -2.92 -2.87 -3.02 0.38", "O 104 (In2Ga, was In3Ga) 2.48 1.35 3.92 3.61 4.14 0.33", "O 152 (In3Ga) 2.78 2.68 4.35 4.15 4.50 0.71", "In 14 (5 O, was 6 O) 2.97 -184 324 319 342 0.84", "O 127 (In3) 3.06 4.51 4.14 3.80 4.40 0.95", "Ga 57 (4 O, was 5 O) 3.23 -27.6 -14.4 -14.3 -15.2 0.48", "O 159 (In3, was In4) 3.28 3.02 4.13 3.77 4.38 0.23", "In 39 (5 O, was 6 O) 3.42 205 162 161 171 0.42", "O 124 (In2Ga) 3.44 -3.00 -4.02 -3.83 -4.14 0.56", "O 166 (In2Ga) 3.54 3.79 4.91 4.52 5.18 0.64", "O 111 (In4) 3.61 2.76 1.74 1.71 1.76 0.84", "In 45 (5 O) 3.67 -177 -180 -179 -192 0.54", "O 177 (In3Ga) 3.81 2.18 1.55 1.41 1.70 0.23", "O 174 (In4, was In3) 3.98 4.58 3.63 3.43 3.82 0.42", "O 106 (In3) 3.99 3.73 3.98 3.73 4.23 0.33"]}, "run_times": ["r²SCAN ground state, with core levels and field gradients, in VASP, 2 runs (179 to 180 atoms): 660 to 746 s each on 16 vCPUs (AMD EPYC, Intel Xeon).", "LAK ground state, with core levels and field gradients, in VASP (179 atoms): 847 s on 16 vCPUs (Intel Xeon).", "HSE06 ground state, with core levels and field gradients, in VASP (179 atoms): 3,842 s on 16 vCPUs (AMD EPYC)."]}